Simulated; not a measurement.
{"formula": "KIn(C2O4)2·4H2O", "space_group": "I4_1/a", "property": "electric field gradients and quadrupole couplings", "method": {"name": "r²SCAN+rVV10", "program": "dft", "known_error": "In our tests on 74 crystals, 83 quadrupole couplings of various elements lay typically 10% from the measured ones, and within 25% four times in five, though small ones can be far off."}, "notes": ["The gradients are for atoms at rest. Vzz is the tensor's principal value of largest size. A coupling is the size of eQVzz/h, for the isotope's tabulated quadrupole moment Q (Stone, IAEA, INDC(NDS)-0833, 2021). A site's number counts its element's sites in the structure's order.", "Spin–orbit coupling is left out, which can move the gradients at and beside In. In our tests it moved some heavy elements' by next to nothing, and Bi's in Bi₂Se₃ by over half.", "Our tests had no ²H. Where water or a CH₃, NH₃ or NH₄ group turns, a measured coupling is an average, and can be far smaller.", "The remaining notes are on the crystal's structure and ground state.", "The gap in r²SCAN+rVV10 is typically 20 to 30% too narrow, by our tests."], "caution": "Some of these results are doubtful; see the notes after them.", "structure": {"origin_choice": 2, "cell": {"a": 11.044, "c": 8.723}, "sites": [["K", "4a", 0, 0.25, 0.125], ["In", "4b", 0, 0.25, 0.625], ["H", "16f", 0.0906, 0.011, 0.8646], ["H", "16f", 0.17, 0.5006, 0.988], ["C", "16f", 0.0028, 0.4768, 0.4174], ["O", "16f", 0.0008, 0.0554, 0.6878], ["O", "16f", 0.0095, 0.3654, 0.3997], ["O", "16f", 0.148, 0.4587, 0.0832]], "relaxed_in": "r²SCAN+rVV10", "starting_structure": "a measured one from the Crystallography Open Database"}, "values": {"sites": {"K": {"Vzz_1e21_V_per_m2": -1.88, "asymmetry": 0.0, "isotope": "39K", "quadrupole_coupling_size_MHz": 2.74, "highest_NQR_line_MHz": 1.37}, "In": {"Vzz_1e21_V_per_m2": 4.63, "asymmetry": 0.0, "Vzz_axis": "along c", "isotope": "115In", "quadrupole_coupling_size_MHz": 86.5, "highest_NQR_line_MHz": 14.4}, "H1": {"Vzz_1e21_V_per_m2": 3.87, "asymmetry": 0.11, "isotope": "2H", "quadrupole_coupling_size_MHz": 0.267, "highest_NQR_line_MHz": 0.208}, "H2": {"Vzz_1e21_V_per_m2": 3.39, "asymmetry": 0.13, "isotope": "2H", "quadrupole_coupling_size_MHz": 0.235, "highest_NQR_line_MHz": 0.183}, "C": {"Vzz_1e21_V_per_m2": 3.79, "asymmetry": 0.36}, "O1": {"Vzz_1e21_V_per_m2": -9.98, "asymmetry": 0.91, "isotope": "17O", "quadrupole_coupling_size_MHz": 6.18, "highest_NQR_line_MHz": 1.66}, "O2": {"Vzz_1e21_V_per_m2": -11.5, "asymmetry": 0.45, "isotope": "17O", "quadrupole_coupling_size_MHz": 7.09, "highest_NQR_line_MHz": 2.05}, "O3": {"Vzz_1e21_V_per_m2": -13.4, "asymmetry": 0.84, "isotope": "17O", "quadrupole_coupling_size_MHz": 8.27, "highest_NQR_line_MHz": 2.24}}}, "ground_state": {"method": "r²SCAN+rVV10", "program": "dft", "energy_above_hull_meV_per_atom": 38, "magnetic_order": "none"}, "notes_on_the_results": {"notes": ["By Löwdin's projections, In's p orbital along the axis of Vzz holds 0.37 electrons, and the two across it 0.36 each on average. These counts move charge from anions to cations, so they compare only between sites with like neighbours, and to about 0.03 electron. In our tests an imbalance of under 0.2 electron followed the gradient poorly.", "Where the asymmetry is near 1, Vzz's sign and axis say little."]}, "run_times": {"this_property": ["r²SCAN+rVV10 single point with electric field gradients (52 atoms, 96 k-points): 17 s on 16 vCPUs (AMD EPYC).", "r²SCAN+rVV10 single point (52 atoms, 96 k-points): 25 s on 16 vCPUs (AMD EPYC).", "Together these used 11 vCPU-minutes."]}}